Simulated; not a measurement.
{"formula": "Ca3ScPd4", "space_group": "P4/mmm", "property": "orbital make-up of the electronic states", "method": {"name": "r²SCAN, with Löwdin's projections of the states", "program": "our DFT code", "known_error": "In our tests on 61 crystals, our DFT code and VASP agreed within 0.05 eV on a centre and 1 point on a share nine times in ten, but another choice of orbitals often changes a share by 10 to 60% of itself, and typically moves a centre by 0.1 eV, or by 0.3 for an early metal's d and 0.7 for a metal's p."}, "notes": ["Our DFT code projects the states on free atoms' orbitals, made orthogonal by Löwdin's method, and our own script averages over energy, so counts and shares are approximate.", "A shell's centre is the mean energy of the middle 80% of its filled states, over all its element's atoms, and its marks are the means around their 10% and 90% points. Its count includes its share of the bonds, so a formally empty shell has one too.", "Energies are from the Fermi level, and states are counted down to −12 eV, or −17 for Sc 3d. A shell may have gaps between its marks, so its centre is a mean and needn't be a level. Weight in a distant band can pull a mark far out, and the centre too.", "Densities of states are of both spins, and are converged to about 5%, except beside narrow peaks and in dips. Those at the Fermi level are averaged over about 0.1 eV, so beside a steep edge they take in its tail.", "The rest of the states lies in shells that aren't named, such as most elements' outer s, or in no orbital, as between the atoms. Most metals' empty p shells aren't projected on, so their neighbours' counts and shares take in part of that weight.", "The empty d shell of Ca is projected on for the shares, and not for the counts.", "The d shells of Ca and Sc are wide enough to take in part of the neighbours' states, so their weight in the filled states and at the Fermi level can be too high."], "values": {"filled_shells": {"Sc 3d": {"electrons_per_atom": 1.7, "centre_eV": -2.45, "lower_mark_eV": -4.2, "upper_mark_eV": -0.3}, "Pd 4d": {"electrons_per_atom": 9.6, "centre_eV": -2.99, "lower_mark_eV": -3.9, "upper_mark_eV": -2.1}}, "states_at_the_fermi_level_per_eV_per_atom": 0.45, "mean_states_per_eV_per_atom_in_ranges_from_the_fermi_level": {"−1.5 to 0 eV": 0.38, "−0.3 to 0 eV": 0.45, "0 to 0.3 eV": 0.51, "0 to 1.5 eV": 0.63}, "shares_at_the_fermi_level_percent": {"Ca 3d": 25, "Sc 3d": 22, "Pd 4d": 16, "the rest": 37}, "states_at_the_fermi_level_per_eV_per_atom_of_its_element": {"Ca 3d": 0.3, "Sc 3d": 0.8, "Pd 4d": 0.15}}, "structure": {"cell": {"a": 3.405, "c": 14.192}, "sites": [["Ca", "1a", 0, 0, 0], ["Ca", "2g", 0, 0, 0.2547], ["Sc", "1b", 0, 0, 0.5], ["Pd", "2h", 0.5, 0.5, 0.1281], ["Pd", "2h", 0.5, 0.5, 0.3961]], "relaxed_in": "r²SCAN", "starting_structure": "a calculated one from the Alexandria database"}, "ground_state": {"method": "r²SCAN", "program": "our DFT code", "energy_above_hull_meV_per_atom": 10, "magnetic_order": "none"}, "notes_on_the_results": {"notes": ["Within 1.5 eV of the Fermi level the density of states, per eV and atom and averaged over about 0.1 eV, is highest (1.03) at +1.45 eV. Within 1.5 eV of the Fermi level it is lowest (0.26) at −0.35 eV."]}, "run_times": {"this_property": ["Our DFT code, r²SCAN single point with density of states, 2 runs (8 atoms, 300 k-points, 1,805-point k-mesh for the density of states): 11 to 13 s each on 16 vCPUs (AMD EPYC).", "Of these, the runs added for the analysis of the shells (methods run: r²SCAN) used 2.9 vCPU-minutes.", "Of these, the runs added for the analysis of the Fermi level (methods run: r²SCAN) used 3.5 vCPU-minutes.", "A calculation may also rest on runs that weren't added for it."]}}